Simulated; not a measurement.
{"formula": "KMo2O2Cl7", "space_group": "C2/c", "property": "electronic permittivity and Born charges", "method": {"name": "HSE06 perturbation theory, with the ions held, on the structure from r²SCAN+U+rVV10 (U = 2.7 eV on Mo), in its magnetic order", "program": "dft", "known_error": "In our tests of HSE06 on 15 magnetic insulators, beside four in which it gave no value or didn't finish, the electronic permittivity was typically 6% from the measured one, and no crystal's mean error was much over 10%, except in two compounds of Eu, whose values were 20 and 51% too high, but no tested crystal had a moment on a 4d or 5d metal."}, "notes": ["The indices and the reflectance, at normal incidence, hold well below the gap and above the vibrations, and the polarisability is by Clausius and Mossotti's relation. A single permittivity is a mean over directions, and the single index and the reflectance follow from the mean electronic permittivity. The principal indices are listed lowest first, and the birefringence is their spread.", "Tensors have x along a and y in the plane of a and b, and a Born tensor is that of the atom at its site's listed position, with a row for each direction of the field. An element's sites are numbered in the structure's order.", "The structure's stability wasn't tested in HSE06.", "The remaining notes are on the crystal's structure and ground state.", "r²SCAN+U+rVV10 can choose the wrong magnetic order, or give one to a crystal that really has none.", "A U can give moments to a compound with one d electron that really has none, as it does the metal SrVO₃, and VO₂, whose ions really pair."], "caution": "The crystal's structure or ground state is in some doubt; see the notes after the results.", "structure": {"cell": {"a": 10.948, "b": 11.439, "c": 10.179, "beta": 110.25}, "sites": [["K", "4e", 0, 0.0842, 0.25], ["Mo", "8f", 0.1167, 0.2592, 0.6621], ["O", "8f", 0.2422, 0.171, 0.2919], ["Cl", "4e", 0, 0.5908, 0.25], ["Cl", "8f", 0.0108, 0.322, 0.4334], ["Cl", "8f", 0.1352, 0.1632, 0.8793], ["Cl", "8f", 0.1621, 0.0791, 0.5815]], "relaxed_in": "r²SCAN+U+rVV10 (U = 2.7 eV on Mo)", "starting_structure": "a calculated one from the Materials Project"}, "values": {"electronic_permittivity": 3.02, "refractive_index": 1.74, "principal_refractive_indices": [1.663, 1.72, 1.825], "birefringence": 0.161, "reflectance_below_the_gap": 0.073, "electronic_polarisability_Å3_per_formula_unit": 28.7, "electronic_permittivity_tensor": [[2.85, 0, -0.2], [0, 2.96, 0], [-0.2, 0, 3.24]], "born_charges_e": [{"site": "K", "mean": 1.32, "tensor": [[1.29, 0, -0.04], [0, 1.34, 0], [0.03, 0, 1.33]]}, {"site": "Mo", "mean": 3.46, "tensor": [[3.4, -0.07, -0.33], [0, 3.13, 0], [-0.38, 0.14, 3.87]]}, {"site": "O", "mean": -1.1, "tensor": [[-1.79, -0.8, -0.41], [-0.77, -0.87, -0.28], [-0.39, -0.24, -0.65]]}, {"site": "Cl1", "mean": -0.79, "tensor": [[-1.01, 0, 0.49], [0, -0.9, 0], [0.71, 0, -0.47]]}, {"site": "Cl2", "mean": -0.86, "tensor": [[-0.33, 0.06, 0], [0.12, -0.47, 0.52], [-0.13, 0.38, -1.78]]}, {"site": "Cl3", "mean": -0.91, "tensor": [[-0.9, 0.07, 0.23], [0.06, -0.6, 0.38], [0.3, 0.5, -1.23]]}, {"site": "Cl4", "mean": -0.85, "tensor": [[-0.51, 0.56, 0.29], [0.33, -1.41, -0.4], [0.23, -0.51, -0.63]]}]}, "ground_state": {"method": "r²SCAN+U+rVV10", "program": "dft", "energy_above_hull_meV_per_atom": 7, "magnetic_order": "ferromagnetic", "kind_of_order_is_decided_in_this_method": false}, "notes_on_the_results": {"notes": ["The remaining notes are on the crystal's structure and ground state.", "The magnetic order is undecided, since the lowest states are too close to rank with confidence.", "The gap depends on the order: in r²SCAN+U+rVV10 and on the same k-points, another state, with opposed spins and no net moment, has a gap that is 0.10 eV wider.", "The gap in r²SCAN+U+rVV10 may be too narrow, but a U on Mo or W can also open a gap in a crystal that is really a metal."]}, "run_times": {"this_property": ["HSE06 single point (24 atoms, 9 k-points, spin-polarised): 4.7 min on 16 vCPUs (AMD EPYC).", "HSE06 DFPT permittivity and Born charges with their ground state (24 atoms, 9 k-points, further k-points of its own for the field's response, spin-polarised): 5.6 min on 32 vCPUs (AMD EPYC).", "Together these used 4.2 vCPU-hours."]}}